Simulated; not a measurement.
{"formula": "SrLa3MgAlO8", "space_group": "Amm2", "property": "Seebeck coefficient against doping and temperature", "of": {"carriers": "electrons"}, "method": {"name": "Boltzmann equation at a constant relaxation time, on r²SCAN's bands with spin–orbit coupling", "program": "The DFT code and BoltzTraP2 26.3.1", "known_error": "In our only tests with gaps over 1 eV in r²SCAN, on three oxides and TiCoSb, whose gaps reach 2.2 eV, it fell short of all 14 measured coefficients, typically by a third."}, "notes": ["BoltzTraP2 interpolated the bands from 231 k-points that symmetry leaves distinct, and misses further points near the edges by about 1 meV.", "Each mass is that of one parabolic band with as many electrons and the same conductivity or Seebeck coefficient.", "The values without an axis are for grains of all orientations side by side.", "While one sign of carrier conducts, the coefficient depends on how the relaxation time changes with energy, and not on its length. The second set of values has scattering in proportion to the density of states, which in doped crystals missed measurements by more, nearly always falling short, and sometimes had the wrong sign.", "The highest power factor is sought among the dopings of 10¹⁷ to 10²¹ per cm³ that give the coefficient the carriers' own sign, and leave the Fermi level within 0.5 eV of the gap.", "Doping only moves the Fermi level in the static crystal's bands, which is crude at 10²¹ per cm³. Phonon drag and polarons are left out, and whether the crystal can be so doped or so heated isn't calculated.", "The remaining notes are on the crystal's structure and ground state.", "The gap in r²SCAN is typically 20 to 30% too narrow, by our tests."], "caution": "Some of these results are doubtful; see the notes after them.", "values": {"net_doping_per_cm3": [1e+18, 1e+19, 1e+20, 1e+21], "seebeck_coefficient_microvolt_per_K": {"300 K": [-430, -237, -82, null], "600 K": [-521, -324, -145, -38], "900 K": [-574, -377, -189, -56]}, "seebeck_coefficient_with_scattering_by_density_of_states_microvolt_per_K": {"300 K": [-380, -192, -54, null], "600 K": [-470, -275, -103, 0], "900 K": [-521, -324, -140, -8]}, "seebeck_coefficient_by_axis_microvolt_per_K": {"a": {"300 K": [-430, -238, -83, null], "600 K": [-522, -325, -146, -43], "900 K": [-577, -379, -192, -64]}, "b": {"300 K": [-430, -238, -83, null], "600 K": [-522, -326, -146, -43], "900 K": [-577, -380, -192, -64]}, "c": {"300 K": [-429, -236, -81, null], "600 K": [-517, -321, -140, -11], "900 K": [-566, -369, -180, -15]}}, "conductivity_over_relaxation_time_1e18_per_ohm_m_s": {"300 K": [0.046, 0.46, 4.4, null], "600 K": [0.044, 0.44, 4.3, 32], "900 K": [0.042, 0.42, 4.1, 31]}, "conductivity_over_relaxation_time_by_axis_1e18_per_ohm_m_s": {"a": {"300 K": [0.053, 0.52, 5.0, null], "600 K": [0.051, 0.51, 4.9, 39], "900 K": [0.049, 0.49, 4.8, 38]}, "b": {"300 K": [0.052, 0.52, 5.0, null], "600 K": [0.051, 0.5, 4.9, 39], "900 K": [0.049, 0.49, 4.7, 38]}, "c": {"300 K": [0.033, 0.33, 3.1, null], "600 K": [0.032, 0.31, 3.0, 17], "900 K": [0.029, 0.29, 2.8, 16]}}, "fermi_level_above_the_conduction_band_bottom_eV": {"300 K": [-0.06, 0.0, 0.12, null], "600 K": [-0.18, -0.06, 0.1, 0.49], "900 K": [-0.33, -0.14, 0.07, 0.48]}, "conductivity_mass_in_electron_masses": {"300 K": [0.61, 0.61, 0.64, null], "600 K": [0.64, 0.64, 0.66, 0.88], "900 K": [0.67, 0.67, 0.69, 0.92]}, "seebeck_mass_in_electron_masses": {"300 K": [0.61, 0.61, 0.62, null], "600 K": [0.62, 0.62, 0.62, 0.63], "900 K": [0.62, 0.62, 0.63, 0.63]}, "highest_power_factor_over_relaxation_time_1e10_W_per_m_K2_s": {"300 K": 3.3, "600 K": 9.0, "900 K": 16}, "doping_at_that_power_factor_per_cm3": {"300 K": 4e+19, "600 K": 1e+20, "900 K": 2e+20}, "seebeck_coefficient_at_that_power_factor_microvolt_per_K": {"300 K": -130, "600 K": -137, "900 K": -143}, "gap_of_these_bands_eV": 3.19}, "structure": {"cell": {"a": 5.396, "b": 5.415, "c": 12.601}, "sites": [["Sr", "2a", 0, 0, 0], ["La", "2a", 0, 0, 0.2799], ["La", "2b", 0.5, 0, 0.5041], ["La", "2b", 0.5, 0, 0.7825], ["Mg", "2b", 0.5, 0, 0.1374], ["Al", "2a", 0, 0, 0.6434], ["O", "2a", 0, 0, 0.4734], ["O", "2a", 0, 0, 0.8037], ["O", "2b", 0.5, 0, 0.3171], ["O", "2b", 0.5, 0, 0.968], ["O", "8f", 0.2435, 0.2397, 0.6443]], "relaxed_in": "r²SCAN", "starting_structure": "a calculated one from the Materials Project"}, "ground_state": {"method": "r²SCAN", "program": "dft", "energy_above_hull_meV_per_atom": 5, "magnetic_order": "none"}, "notes_on_the_results": {"notes": ["The bands have a gap of 3.19 eV, against a gap of 3.20 eV without spin–orbit coupling. r²SCAN puts empty f bands too low and filled ones too high, so these results would be unreliable if the narrow f bands of La lay near a band edge, which this calculation doesn't tell.", "Within 0.3 eV of their bottom, the conduction bands have minima at the zone-boundary point k = (0, 0, 1) (one valley). Here k is in the reciprocal axes of the conventional cell. Valleys with a barrier of under 15 meV between them count as one.", "A null Seebeck coefficient at one doping is where the Fermi level would lie over 0.5 eV beyond the gap, which wasn't calculated."]}, "run_times": {"this_property": ["r²SCAN+SOC single point with band energies, 3 runs (14 atoms, 75 k-points): from 12 s (bands at 42 k-points) to 31 s (bands at 170 k-points) on 16 vCPUs, summing to 72 s.", "BoltzTraP2, band interpolation and Boltzmann transport (14 atoms, 22 bands, 231 irreducible k-points): 8 s on 4 vCPUs (AMD EPYC).", "BoltzTraP2, band interpolation and search for valleys (14 atoms, 22 bands, 231 irreducible k-points): 3 s on 4 vCPUs (AMD EPYC).", "Together these used 20 vCPU-minutes."]}}